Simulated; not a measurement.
{"material": "amorphous SiO₂/largely crystalline HfO₂ with an oxide layer of 50% Pb and 50% Ti", "family": "dipole layers between amorphous silica and largely crystalline hafnia", "design": {"dopant": "Ti", "codopant": "Pb", "share": 50}, "added_cations_1e14_per_cm2": {"Pb": 3.63, "Ti": 3.63}, "method": "Learned potentials made this structure. NEP89 quenched the two films, and PET-MAD relaxed them, and then, with every mass set to 25 u, melted the middle of the stack at 5000 K, held it at 3200 K for 4.5 ps, cooled it to 1400 K in 9 ps and then to 100 K, and relaxed it. r²SCAN at 500 eV (PAW, Γ point, dipole correction) then relaxed it for up to 12 steps, towards 0.12 eV/Å. Atoms tagged 0 stayed where the potentials put them, and those tagged 2 moved as one body. The undoped stacks' and crystalline oxides' values were calculated beforehand in the DFT code, with the same PAW files. A threshold shift is the vacuum step of a blank, which is the same stack with a layer of HfO₂, less this stack's.", "check_against_measurements": "This method missed its check: for six elements, differences between mean shifts were 0.32 V off, where 0.25 was allowed and predicting no change gives 0.44. That supports a large change's direction, and not its size. The other quantities are unchecked. No measured shift was compared for Pb. Measured with Ti alone, in other stacks: about +0.25 V for 1 nm of its oxide (Maeng et al., Applied Physics Letters 96, 082905, 2010).", "limits": "There is no silicon channel, gate metal or fixed charge, and the layer was put at the interface by hand. The potentials have no explicit long-range electrostatics. PET-MAD's energies favour large dipoles more than r²SCAN's do, so it probably exaggerates differences between layers. The slab's free faces can set its gap. The melt's height is fixed by an assumed volume for each oxide, which the added thickness mostly repeats.", "note": "This is one small glass. Its step scatters from glass to glass by 0.6 to 1.2 V, depending on the layer, so only the mean of many is a prediction. A state's shares are as the DFT code divides it among the atoms, and another division would give other shares.", "zero_of_the_shifts": "The blank only adds HfO₂ to HfO₂, which should shift nothing, yet its vacuum step lies 0.26 ± 0.05 V from that of the stack with no layer, for an unknown cause. So the zero of these shifts is unsure by about that much, and those from the blank were mostly more negative than the measured ones.", "threshold_shift_of_all_cells_V": {"mean": -0.456, "standard_error": 0.061, "cells": 127, "mean_from_the_stack_with_no_layer": -0.196}, "r2SCAN": {"vacuum_step_hafnia_less_silica_eV": -0.159, "slab_gap_eV": 2.541, "highest_filled_state_shares": {"Si": 0.0, "O": 0.76, "Hf": 0.05, "Pb": 0.19, "Ti": 0.0}, "lowest_empty_state_shares": {"Si": 0.01, "O": 0.22, "Hf": 0.01, "Pb": 0.0, "Ti": 0.75}, "threshold_shift_V": -1.816, "largest_force_left_eV_per_angstrom": 0.072, "dopants": {"Pb": {"effective_coordination_number": 4.07, "oxygen_bond_angstrom": 2.386, "share_of_its_oxygens_on_Si": 0.12, "share_of_its_oxygens_on_Hf": 0.81}, "Ti": {"effective_coordination_number": 4.0, "oxygen_bond_angstrom": 1.844, "share_of_its_oxygens_on_Si": 0.31, "share_of_its_oxygens_on_Hf": 0.62}}, "Si_O_Si_bridges": 45, "oxygens_on_one_Si": 6, "O_O_bonds": 0}, "structure_from_the_learned_potentials": {"cell_angstrom": [10.5, 10.5, 29.0], "elements": "Si Si O O O Si O Si Si O O Si O O Si O O O O O O Si O O Si Si Si Si O O O Si O O O O Si O Si O O O O O Si O O O Si O O Si O Si O O Si O O O Si O Si O O O O O Si O Si O O O O Hf O Hf O Hf O O Hf O Hf Hf O O Hf O O O Hf O Hf O Hf O O O Hf O Hf O Hf Hf O Hf O O O O O O O O O O O O Hf O O O O Hf Hf O O Hf O O O Hf Hf Hf O Hf O O Hf O O O O Pb O O Pb O O O Pb O Ti Ti O O O O O Ti Pb Ti", "tags": "01101100010001111011011010111101100111011111110010010011101000001100010021211111222212222112121221111122111221211121212122121212122221222111221111111111111111111111", "positions_angstrom": [[5.265, 9.789, 6.121], [7.603, 5.723, 9.163], [1.364, 5.9, 13.406], [4.364, 3.748, 6.526], [8.684, 5.216, 10.285], [1.389, 4.417, 12.624], [2.082, 4.79, 7.176], [4.171, 7.804, 8.134], [0.012, 1.104, 6.848], [3.927, 9.784, 11.748], [4.382, 6.175, 7.853], [0.307, 8.926, 5.856], [2.952, 1.602, 7.331], [9.703, 0.474, 14.203], [9.573, 8.241, 11.248], [8.008, 3.509, 12.754], [6.677, 5.756, 12.74], [5.263, 8.869, 7.498], [9.526, 2.777, 10.688], [9.759, 9.625, 12.124], [6.665, 4.502, 8.646], [4.155, 8.259, 11.307], [1.79, 2.932, 9.072], [0.81, 10.486, 5.959], [8.644, 10.406, 13.079], [8.231, 9.89, 6.093], [1.564, 7.333, 12.668], [6.822, 6.956, 11.686], [2.969, 4.168, 12.386], [1.86, 0.675, 12.464], [0.596, 0.721, 8.346], [6.811, 4.336, 13.464], [0.69, 3.374, 13.574], [3.448, 6.298, 5.485], [4.139, 8.991, 5.195], [8.282, 7.58, 11.93], [3.126, 0.63, 11.453], [6.949, 2.576, 10.467], [2.056, 1.378, 8.664], [3.028, 7.336, 12.002], [9.34, 8.354, 9.666], [5.309, 3.042, 16.511], [6.657, 6.651, 10.094], [5.378, 3.591, 13.205], [9.999, 4.264, 10.216], [4.098, 1.857, 11.774], [1.498, 8.148, 5.065], [10.365, 4.466, 8.652], [8.159, 2.486, 11.508], [6.758, 9.815, 5.434], [2.825, 8.132, 7.276], [5.924, 3.385, 9.544], [8.307, 6.558, 7.945], [2.994, 7.885, 5.668], [4.058, 8.067, 9.71], [2.728, 0.593, 9.884], [4.32, 3.436, 11.976], [8.932, 0.849, 6.484], [0.455, 7.465, 11.495], [9.318, 9.075, 5.167], [3.603, 5.219, 6.746], [0.397, 2.699, 6.737], [4.455, 2.186, 7.132], [5.073, 0.924, 6.295], [4.859, 4.057, 10.572], [0.698, 4.699, 11.182], [5.297, 2.321, 8.531], [10.45, 8.149, 7.274], [1.056, 3.74, 7.846], [5.583, 7.934, 11.958], [9.045, 8.014, 8.104], [8.076, 9.159, 7.526], [2.037, 5.682, 23.875], [10.479, 7.299, 18.124], [9.033, 5.682, 23.872], [10.131, 0.64, 16.45], [8.928, 7.121, 20.079], [3.792, 6.079, 19.785], [0.025, 10.047, 18.152], [7.301, 0.788, 19.874], [9.026, 2.872, 23.931], [2.032, 0.431, 23.881], [0.284, 1.723, 23.509], [0.288, 0.47, 21.926], [9.262, 3.286, 18.448], [9.039, 9.56, 22.412], [9.038, 0.433, 23.883], [0.283, 3.196, 22.123], [3.785, 6.971, 23.508], [1.992, 1.894, 20.085], [5.543, 4.571, 20.293], [5.534, 8.121, 23.935], [7.214, 5.984, 19.802], [5.53, 0.431, 23.868], [0.252, 6.07, 19.757], [7.292, 0.464, 21.925], [2.036, 4.309, 22.404], [2.121, 3.68, 16.441], [2.12, 4.59, 20.285], [2.044, 9.869, 20.173], [5.37, 3.313, 18.646], [5.56, 1.831, 20.04], [9.03, 4.307, 22.406], [7.271, 5.718, 21.925], [9.012, 8.612, 18.596], [3.743, 0.658, 19.825], [5.462, 9.814, 20.284], [5.528, 4.311, 22.408], [2.037, 2.873, 23.932], [9.118, 9.808, 20.299], [2.035, 8.124, 23.933], [8.84, 4.531, 20.09], [3.725, 4.639, 18.313], [5.745, 9.048, 16.34], [7.289, 8.442, 22.123], [2.023, 7.075, 19.789], [5.53, 5.679, 23.886], [0.416, 1.98, 18.05], [3.773, 0.462, 21.92], [0.39, 4.532, 18.438], [5.536, 9.553, 22.404], [5.527, 2.872, 23.932], [4.088, 10.05, 18.135], [3.786, 8.438, 22.115], [6.809, 1.042, 15.518], [3.78, 1.722, 23.501], [2.074, 3.337, 18.598], [3.782, 3.186, 22.107], [3.727, 2.081, 18.304], [7.284, 6.971, 23.509], [0.288, 8.442, 22.113], [0.289, 5.719, 21.92], [7.277, 3.192, 22.113], [0.381, 0.665, 19.839], [0.288, 6.975, 23.503], [2.036, 9.559, 22.406], [3.789, 5.715, 21.924], [5.558, 8.633, 18.512], [7.371, 7.353, 18.016], [8.744, 4.933, 17.184], [7.28, 1.725, 23.504], [9.04, 8.121, 23.935], [6.332, 5.099, 17.978], [9.112, 2.42, 16.351], [9.09, 1.824, 19.888], [2.064, 8.424, 17.902], [7.584, 7.16, 15.335], [1.384, 8.542, 13.735], [4.436, 0.598, 16.101], [7.104, 4.356, 15.068], [7.258, 2.458, 18.156], [7.286, 9.923, 18.468], [0.243, 4.477, 15.495], [1.364, 0.282, 15.455], [7.12, 2.585, 16.164], [0.954, 10.319, 13.766], [5.612, 7.175, 20.064], [7.516, 9.515, 13.748], [4.089, 7.272, 18.095], [8.878, 9.501, 16.397], [8.042, 1.014, 12.114], [7.396, 5.863, 16.652], [3.919, 4.841, 16.014], [7.339, 8.944, 15.503]]}, "structure_after_r2SCAN": {"cell_angstrom": [10.5, 10.5, 29.0], "elements": "Si Si O O O Si O Si Si O O Si O O Si O O O O O O Si O O Si Si Si Si O O O Si O O O O Si O Si O O O O O Si O O O Si O O Si O Si O O Si O O O Si O Si O O O O O Si O Si O O O O Hf O Hf O Hf O O Hf O Hf Hf O O Hf O O O Hf O Hf O Hf O O O Hf O Hf O Hf Hf O Hf O O O O O O O O O O O O Hf O O O O Hf Hf O O Hf O O O Hf Hf Hf O Hf O O Hf O O O O Pb O O Pb O O O Pb O Ti Ti O O O O O Ti Pb Ti", "tags": "01101100010001111011011010111101100111011111110010010011101000001100010021211111222212222112121221111122111221211121212122121212122221222111221111111111111111111111", "positions_angstrom": [[5.265, 9.789, 6.121], [7.594, 5.729, 9.158], [1.365, 5.937, 13.38], [4.364, 3.748, 6.526], [8.671, 5.223, 10.274], [1.352, 4.449, 12.615], [2.082, 4.79, 7.176], [4.171, 7.804, 8.134], [0.012, 1.104, 6.848], [3.874, 9.788, 11.757], [4.382, 6.175, 7.853], [0.307, 8.926, 5.856], [2.952, 1.602, 7.331], [9.642, 0.482, 14.164], [9.599, 8.239, 11.237], [7.982, 3.562, 12.723], [6.604, 5.78, 12.677], [5.263, 8.869, 7.498], [9.518, 2.793, 10.68], [9.727, 9.631, 12.102], [6.665, 4.502, 8.646], [4.174, 8.282, 11.305], [1.796, 2.932, 9.065], [0.81, 10.486, 5.959], [8.593, 10.41, 13.038], [8.231, 9.89, 6.093], [1.603, 7.365, 12.648], [6.836, 6.992, 11.659], [2.921, 4.151, 12.365], [1.816, 0.728, 12.434], [0.596, 0.721, 8.346], [6.754, 4.365, 13.41], [0.614, 3.424, 13.55], [3.448, 6.298, 5.485], [4.139, 8.991, 5.195], [8.335, 7.519, 11.917], [3.092, 0.638, 11.442], [6.93, 2.606, 10.468], [2.056, 1.378, 8.664], [3.088, 7.322, 12.019], [9.338, 8.362, 9.657], [5.15, 3.06, 16.42], [6.66, 6.685, 10.066], [5.348, 3.593, 13.134], [9.987, 4.279, 10.214], [4.077, 1.863, 11.716], [1.498, 8.148, 5.065], [10.365, 4.466, 8.652], [8.147, 2.517, 11.5], [6.758, 9.815, 5.434], [2.825, 8.132, 7.276], [5.906, 3.398, 9.542], [8.307, 6.558, 7.945], [2.994, 7.885, 5.668], [4.051, 8.082, 9.704], [2.715, 0.572, 9.868], [4.273, 3.442, 11.932], [8.932, 0.849, 6.484], [0.52, 7.527, 11.45], [9.318, 9.075, 5.167], [3.603, 5.219, 6.746], [0.397, 2.699, 6.737], [4.455, 2.186, 7.132], [5.073, 0.924, 6.295], [4.806, 4.073, 10.527], [0.682, 4.744, 11.163], [5.297, 2.321, 8.531], [10.45, 8.149, 7.274], [1.056, 3.74, 7.846], [5.638, 8.028, 11.905], [9.045, 8.014, 8.104], [8.076, 9.159, 7.526], [1.863, 5.711, 23.784], [10.309, 7.329, 18.043], [8.859, 5.711, 23.781], [9.999, 0.671, 16.383], [8.753, 7.157, 20.004], [3.628, 6.111, 19.7], [-0.145, 10.075, 18.07], [7.133, 0.814, 19.789], [8.852, 2.902, 23.84], [1.858, 0.46, 23.79], [0.11, 1.752, 23.418], [0.114, 0.499, 21.835], [9.098, 3.303, 18.384], [8.865, 9.59, 22.321], [8.864, 0.462, 23.792], [0.109, 3.225, 22.032], [3.611, 7.001, 23.417], [1.825, 1.926, 20.002], [5.373, 4.601, 20.198], [5.36, 8.151, 23.844], [7.048, 6.017, 19.728], [5.356, 0.46, 23.777], [0.081, 6.104, 19.674], [7.118, 0.494, 21.834], [1.862, 4.338, 22.313], [1.938, 3.75, 16.373], [1.96, 4.625, 20.191], [1.878, 9.895, 20.068], [5.206, 3.336, 18.562], [5.391, 1.86, 19.952], [8.856, 4.336, 22.315], [7.097, 5.747, 21.835], [8.845, 8.64, 18.516], [3.579, 0.688, 19.737], [5.297, 9.841, 20.187], [5.354, 4.34, 22.317], [1.863, 2.903, 23.841], [8.945, 9.837, 20.211], [1.861, 8.153, 23.843], [8.659, 4.559, 20.005], [3.565, 4.669, 18.226], [5.609, 9.092, 16.245], [7.115, 8.471, 22.032], [1.857, 7.107, 19.698], [5.356, 5.709, 23.795], [0.261, 2.009, 17.968], [3.599, 0.492, 21.829], [0.214, 4.556, 18.37], [5.362, 9.582, 22.314], [5.353, 2.901, 23.841], [3.936, 10.086, 18.038], [3.612, 8.467, 22.024], [6.658, 1.094, 15.406], [3.606, 1.751, 23.411], [1.906, 3.37, 18.52], [3.608, 3.215, 22.016], [3.561, 2.114, 18.216], [7.11, 7.0, 23.419], [0.114, 8.471, 22.022], [0.115, 5.748, 21.83], [7.103, 3.221, 22.022], [0.217, 0.693, 19.76], [0.114, 7.004, 23.413], [1.862, 9.589, 22.315], [3.615, 5.744, 21.833], [5.397, 8.663, 18.412], [7.212, 7.379, 17.926], [8.576, 4.958, 17.124], [7.106, 1.754, 23.413], [8.866, 8.151, 23.844], [6.157, 5.132, 17.878], [8.959, 2.437, 16.276], [8.926, 1.85, 19.81], [1.899, 8.462, 17.818], [7.437, 7.178, 15.24], [1.411, 8.59, 13.695], [4.277, 0.642, 16.019], [6.999, 4.392, 15.011], [7.093, 2.486, 18.076], [7.127, 9.961, 18.369], [0.078, 4.556, 15.439], [1.279, 0.328, 15.422], [6.974, 2.616, 16.085], [0.91, 10.353, 13.738], [5.452, 7.207, 19.971], [7.444, 9.524, 13.662], [3.928, 7.302, 17.997], [8.735, 9.532, 16.303], [8.03, 1.042, 12.081], [7.239, 5.904, 16.59], [3.762, 4.882, 15.948], [7.208, 8.956, 15.421]]}, "run_times": ["melt and quench of 2 cells with the learned potential PET-MAD, 64 runs (164 atoms): 3,334 to 6,077 s each on 4 vCPUs (AMD EPYC).", "r²SCAN relaxation, 127 runs (164 atoms): 115 to 1,108 s each on 16 vCPUs (AMD EPYC, Intel Xeon).", "HSE06 single point, 4 runs (164 atoms): 477 to 693 s each on 16 vCPUs (AMD EPYC)."]}